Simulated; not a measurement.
{"formula": "La2CoMnO6", "space_group": "P2_1/c", "property": "magnetic ground state among collinear orders", "method": {"name": "r²SCAN+U (U = 2.3 eV on Co and 1.7 eV on Mn)", "program": "dft", "known_error": "On oxides and halides with a U in our tests, it told rightly whether a magnet has a net moment or is an antiferromagnet in 158 of 184, missed measured ordered moments by 0.3 μB on average, and gave an order to 10 of 11 that really have none. Its competing phases and elements may have used one too. Put on one zero, their energies agreed within 0.13 meV per atom in nine of ten, but about one magnetic run in fifty ended in another state."}, "notes": ["The moments are spins alone, and a site's is that within a sphere whose radius is about 0.4 of its atom's shortest bond.", "In our tests on oxides, the gap in r²SCAN with a U missed measured ones by 0.5 eV on average, and was about as often too wide as too narrow."], "caution": "Some of these results are doubtful; see the notes after them.", "values": {"magnetic_order": "ferromagnetic", "kind_of_order_is_decided_in_this_method": true, "net_moment_μB_per_formula_unit": 6.0, "magnetisation_T": 0.59, "site_moments_μB": {"Co": 2.53, "Mn": 2.76}, "list_of_orders": [{"order": "parallel spins", "energy_meV_per_magnetic_atom": 0}, {"order": "spins opposed in 1/6 of the Co–Mn pairs at 3.90 Å, half of the Co–Co pairs at 5.50 Å and half of the Co–Mn pairs at 6.75 Å", "energy_meV_per_magnetic_atom": 12.4}, {"order": "spins opposed in 1/3 of the Co–Mn pairs at 3.90 Å, all of the Co–Co pairs at 5.50 Å and all of the Co–Mn pairs at 6.75 Å", "energy_meV_per_magnetic_atom": 27}, {"order": "Co opposed to Mn (spins opposed in all of the Co–Mn pairs at 3.90 Å, none of the Co–Co pairs at 5.50 Å and all of the Co–Mn pairs at 6.75 Å)", "energy_meV_per_magnetic_atom": 100}]}, "measured": ["The measured magnetic order is ferromagnetic, collinear (quoted by Blasco et al., Physical Review B, 2016).", "A real order can be non-collinear, or repeat over a longer distance than any of the few arrangements that are calculated.", "Measured: saturation moment per atom 0.568 μB (powder, 5 K, vibrating-sample magnetometry at 5 T)."], "structure": {"cell": {"a": 5.521, "b": 5.518, "c": 9.559, "beta": 125.54}, "sites": [["La", "4e", 0.2443, 0.0294, 0.7502], ["Co", "2a", 0, 0, 0], ["Mn", "2d", 0.5, 0, 0.5], ["O", "4e", 0.1948, 0.2133, 0.4629], ["O", "4e", 0.2508, 0.7299, 0.4617], ["O", "4e", 0.3298, 0.0107, 0.2595]], "relaxed_in": "r²SCAN+U (U = 2.3 eV on Co and 1.7 eV on Mn)", "starting_structure": "a calculated one from the Materials Project"}, "ground_state": {"method": "r²SCAN+U", "program": "dft", "energy_above_hull_meV_per_atom": 0}, "notes_on_the_results": {"notes": ["By their coarse meshes of k-points, the list's energies can be several meV off.", "The pairs that O bridges at over 140° are Co–O–Mn at 3.90 Å (157 to 159°).", "This is the lowest state found from 19 collinear starts. The list's distances and energies, per Co or Mn atom, are from rougher runs with fewer k-points, on the structure relaxed from parallel spins. With the two compared states relaxed and with the full k-points, the best other state of short period lies 25 meV per Co or Mn atom higher. An order that turns over less often, as with two layers up and two down, lies closer to parallel spins, at +11.3 meV per Co or Mn atom with the full k-points, but isn't counted as the best other state. The list leaves out further states, from +30 up.", "The electrons with a U may settle in several states, and this is the lowest that a search found in this cell."]}}